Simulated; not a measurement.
{"formula": "CsEr2Cu3S5", "space_group": "Cmcm", "property": "orbital make-up of the electronic states", "method": {"name": "r²SCAN, with Löwdin's projections of the states", "program": "our DFT code", "known_error": "In our tests on 61 crystals, our DFT code and VASP agreed within 0.05 eV on a centre and 1 point on a share nine times in ten, but another choice of orbitals often changes a share by 10 to 60% of itself, and typically moves a centre by 0.1 eV, or by 0.3 for an early metal's d and 0.7 for a metal's p."}, "notes": ["Our DFT code projects the states on free atoms' orbitals, made orthogonal by Löwdin's method, and our own script averages over energy, so counts and shares are approximate.", "A shell's centre is the mean energy of the middle 80% of its filled states, over all its element's atoms, and its marks are the means around their 10% and 90% points. Its count includes its share of the bonds, so a formally empty shell has one too.", "Energies are from the valence-band top, and states are counted down to −12 eV, or −17 for Cs 5p, Er 5d and S 3p. A shell may have gaps between its marks, so its centre is a mean and needn't be a level. Weight in a distant band can pull a mark far out, and the centre too.", "The shares of the highest filled and the lowest empty state are means over any states that are degenerate with them. Those within 0.3 eV can differ, since a flatter band nearby can outweigh that state.", "The rest of the states lies in shells that aren't named, such as most elements' outer s, or in no orbital, as between the atoms. Most metals' empty p shells aren't projected on, so their neighbours' counts and shares take in part of that weight.", "The empty d shell of Cs isn't projected on, so the other atoms' shares take in part of that weight.", "The d shell of Er is wide enough to take in part of the neighbours' states, so its weight in the filled states can be too high.", "These states are calculated without spin–orbit coupling, which would split Cs 5p.", "The remaining notes are on the crystal's structure and ground state.", "Er is calculated as trivalent, with its 4f electrons held in the core, so their moment and levels are left out. Its PAW file is pslibrary's, regenerated with an added f projector that was set by agreement with VASP.", "r²SCAN puts Cu's and Ag's filled d levels too high, so such a compound's gap is typically 0.6 to 1.1 eV too narrow, and can close."], "values": {"filled_shells": {"Cs 5p": {"electrons_per_atom": 6.0, "centre_eV": -8.49, "lower_mark_eV": -9.0, "upper_mark_eV": -7.4}, "Er 5d": {"electrons_per_atom": 2.0, "centre_eV": null, "lower_mark_eV": null, "upper_mark_eV": -1.2}, "Cu 3d": {"electrons_per_atom": 9.7, "centre_eV": -1.92, "lower_mark_eV": -3.8, "upper_mark_eV": -0.8}, "S 3p": {"electrons_per_atom": 4.9, "centre_eV": -3.43, "lower_mark_eV": -5.2, "upper_mark_eV": -0.9}}, "shares_within_0.3_eV_of_the_valence_band_top_percent": {"S 3p": 47, "Cu 3d": 47, "Er 5d": 2, "the rest": 4}, "shares_within_0.3_eV_of_the_conduction_band_bottom_percent": {"Er 5d": 62, "S 3p": 11, "Cu 3d": 7, "the rest": 20}, "shares_of_the_highest_filled_state_percent": {"S 3p": 50, "Cu 3d": 45, "Er 5d": 2, "the rest": 4}, "shares_of_the_lowest_empty_state_percent": {"Er 5d": 54, "S 3p": 11, "Cu 3d": 9, "the rest": 25}}, "structure": {"cell": {"a": 3.925, "b": 13.977, "c": 16.665}, "sites": [["Cs", "4c", 0, 0.0634, 0.25], ["Er", "8f", 0, 0.1929, 0.5921], ["Cu", "4c", 0, 0.3445, 0.25], ["Cu", "8f", 0, 0.4173, 0.5364], ["S", "4c", 0, 0.7692, 0.25], ["S", "8f", 0, 0.1695, 0.0676], ["S", "8f", 0, 0.4366, 0.1084]], "relaxed_in": "r²SCAN", "starting_structure": "a measured one from the Crystallography Open Database"}, "ground_state": {"method": "r²SCAN", "program": "our DFT code", "energy_above_hull_meV_per_atom": 0, "magnetic_order_without_4f_moments": "none"}, "notes_on_the_results": {"notes": ["Part of Er 5d lies far down, among the s bands, which pull its lower mark down to −12.9 eV, and can pull its centre too, which comes out at −4.45 eV, so neither is given as a value.", "The highest energy at which Cs 5p holds most of the states is −7.95 eV, and the next band begins 1.85 eV above that."]}, "run_times": {"this_property": ["Our DFT code, r²SCAN single point with density of states (22 atoms, 147 k-points, 900-point k-mesh for the density of states): 1.7 min on 16 vCPUs (AMD EPYC)."]}}